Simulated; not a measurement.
{"step": "CoCp2* → Co(cyclo[CCHCHCHCH])(Cp)* + H*", "covered_by": "(Cp)*, 3 in the cell, or 1.9 a nm²", "abbreviations": {"Cp": "cyclopentadienyl, C5H5"}, "face": "CoSi(100)", "about": "Part of a network of reactions for the thermal atomic layer deposition of CoSi on itself. The slab was cut from the crystal at rev-vdW-DF2's lattice (a = 4.419 Å), and is 7.5 Å thick, with its lowest 50% of atoms held and Co and Si outermost. In rev-vdW-DF2 it had the lowest surface energy, by only 1 to 3%, of 29 endings of 6 low-index faces that aren't polar, each in its smallest cell, at chemical potentials midway between those of the film's equilibria with its two neighbouring solids. In rev-vdW-DF2's tests of this slab with Cl, CO and an adatom, a finer k-mesh than the energies' moved an energy of adsorption by up to 0.008 eV (0.5%), a wider cell (where the site was the same) by 0.005 eV (0.3%), and more held layers by 0.01 eV (0.7%), where the percentages are of those energies' mean size. The clean slab has no moment in rev-vdW-DF2, but r²SCAN+rVV10 has a magnetic state that is 20 meV an atom lower, which isn't used.", "method": "Plane-wave PAW DFT in our DFT code. rev-vdW-DF2 made the structures and vibrations, from starts that learned potentials proposed, and r²SCAN+rVV10, optB88-vdW and RPBE are single points on those structures. optB88-vdW is close kin to rev-vdW-DF2, so their agreement shows little. RPBE has no dispersion, so it binds large fragments too weakly, to the slab and to each other. A star marks what is adsorbed. Energies are electronic, with no zero-point energy unless they say so. PET-MAD ran with D3 dispersion. The slab is Co64Si64, with its lowest 64 atoms held, in a cell of 1.56 nm² by 27.5 Å, with a dipole correction. Its k-mesh is 2×2 shifted for structures and 2×2 shifted for energies, which are extrapolated from a Gaussian smearing of 0.2 eV. Each energy had a search for lower electronic states. rev-vdW-DF2's also tested for a magnet, and the other methods have spin only where it found one. In a bond or a structure the slab's atoms are marked (s) and the layer's (l), and z is from the slab's highest atom under the layer alone. Atoms count as bonded within 1.22 times the sum of their covalent radii plus 0.1 Å, and hollows of different stacking aren't told apart. Wavenumbers are with the slab held still, so by the reduced mass the stretch of a bond to one of its atoms is too low, by up to about half where that atom is much the lighter. The layer is held still too, so the stretch of a heavy atom's bond to one of its light atoms can be several times too low. The layer's copies are spectators, and whatever the equation names is added to them. Every structure has that same count, which stay whole on the slab but are arranged anew, and its energy is taken against the layer alone, as its own search arranged it, which needn't be the lowest way. What is added can squeeze the spectators into the rest of a small cell, which can cost more than on a wide face at this coverage. Only a metal atom that is added, bare or in a complex, may bond to spectators, and not if one of its ligands is their like. Any other bond to one counts as another species, and so as another step. Whether such a layer would form, or last at a process's temperature, isn't tested here. Each reactant and product is at its lowest found, in a cell of its own with the whole layer. But CoCp2* was sought by landing the free molecule, so a lower form may lie behind a barrier. A path may pass through such a form, and the values still count from the given one.", "the_layer_alone_in_rev-vdW-DF2": {"copies_by_their_bonds": {"C to 1 Co (×2); C to 1 Si": 3}}, "search": "The learned potential PET-MAD began 18 scans and 40 guesses with the bonds half made, tried tops in 64 further arrangements of the spectators, and refined the lowest. DFT tried 3 of its lowest paths, and a lower one may exist. Moves between sites, of the spectators too, are taken to be faster than the step.", "known_errors": ["Against 15 barriers of small molecules on Ru, Rh, Ir and NiAl, derived from measurements (three are those of functionals that match molecular beams, one of them RPBE), the mean absolute error was 0.41 eV (46% of the mean size) in rev-vdW-DF2, 0.50 (55%) in r²SCAN+rVV10, 0.35 (39%) in optB88-vdW and 0.16 (18%) in RPBE. On average rev-vdW-DF2 put the 7 from the gas 0.56 eV (77%) too low, the 5 splittings on the surface 0.29 eV (31%) too low and the 3 recombinations 0.28 eV (22%) too high. In rev-vdW-DF2, 29 differences between them of over 0.2 eV (0.87 on average) were 58% off, and 86% had the right sign. So rev-vdW-DF2 missed our pass mark (0.2 eV and 25%, with differences under 50% off and 85% right in sign). RPBE met it. Trends between faces are barely tested. No measured case had a halogen, a precursor or a large ligand, or was on Mo or a silicide.", "In all 26 whole reactions that were checked against tabulated enthalpies (of metal halides, carbonyls and RuO₄), all four methods put the way from the gaseous precursor to the film too far uphill, by a mean 1.6 to 1.9 eV a molecule (47% to 57% of the mean size). Their spread doesn't show this error, and how it's shared among the steps is unknown.", "That check is of clean faces. Among spectators only two values were checked, water's binding among O on Ru and CO's barrier to burning among O on Rh (with 0.44 of a layer, against the measured 0.5), and the mean absolute error was 0.18 eV (20% of the mean size) in rev-vdW-DF2, 0.33 (37%) in r²SCAN+rVV10, 0.18 (21%) in optB88-vdW and 0.27 (30%) in RPBE. These are too few for a pass.", "A lower arrangement may exist. A fragment that is no step's reactant has seldom had such a start.", "Of 161 random states and tops on covered faces, a search twice as long from another seed found one lower by over 0.1 eV for 29 (18%), by 1.12 eV at most, and only a higher one for 25. It found one for 1 of the 2 that had none.", "In 14 random cases with no spin in the narrower cells, VASP's r²SCAN+rVV10 gave the saddles' heights over their two ends within 0.008 eV of this program's on average (1.0% of their mean size), and 0.04 eV at worst."], "outcome": "The top is a saddle that was converged on DFT's forces, with a negative curvature along its mode. DFT relaxations from its two sides gave the structures before and after it. Those could stop at 0.05 eV/Å, so either may be a shelf and no true minimum.", "top_above_the_reactants_eV": {"covered": {"rev-vdW-DF2": 0.21, "r²SCAN+rVV10": 0.1, "optB88-vdW": 0.25, "RPBE": 0.5, "range": "0.40 eV, 151% of their mean size (0.15 eV without RPBE)"}, "clean": {"rev-vdW-DF2": 0.2, "r²SCAN+rVV10": 0.09, "optB88-vdW": 0.24, "RPBE": 0.39}}, "top_above_the_free_molecule_eV": {"covered": {"rev-vdW-DF2": -1.19, "r²SCAN+rVV10": -1.2, "optB88-vdW": -1.22, "RPBE": 0.5, "range": "1.72 eV, 167% of their mean size (0.03 eV without RPBE)", "signs": "differ, but only by RPBE's"}, "clean": {"rev-vdW-DF2": -1.21, "r²SCAN+rVV10": -1.25, "optB88-vdW": -1.16, "RPBE": 0.11}}, "rise_of_the_top_from_the_clean_face_eV": {"rev-vdW-DF2": 0.02, "r²SCAN+rVV10": 0.04, "optB88-vdW": -0.05, "RPBE": 0.38, "range": "0.43 eV, 351% of their mean size (0.09 eV without RPBE)", "signs": "differ"}, "rates": {"about": "By transition-state theory, at kT/h over the highest in free energy of the top and the two sides, with no tunnelling, diffusion or count of equivalent paths. Where two fragments meet, a constant is per site, and is to be multiplied by both coverages. The adsorbate's atoms vibrate harmonically on a rigid slab, with imaginary modes and those under 50 cm⁻¹ raised to that, which understates the entropy of what is loosely bound. They leave out the layer's own vibrations and the entropy of its arrangements. The products apart have no energy here, so no rise to them is counted.", "°C": [200, 300, 400], "forward": {"rev-vdW-DF2_zero_point_change_to_the_top_eV": -0.11, "rev-vdW-DF2_prefactor_over_the_top_at_300_°C_per_s": "1.6e+12", "log10_rate_constant_per_s": {"rev-vdW-DF2": [11.1, 11.3, 11.5], "r²SCAN+rVV10": [12.2, 12.3, 12.3], "optB88-vdW": [10.7, 11.0, 11.2], "RPBE": [8.1, 8.8, 9.3], "range": [4.1, 3.5, 3.0], "range_without_RPBE": [1.5, 1.3, 1.1]}}, "from_the_gas": {"about": "Of an ideal gas that is trapped at every collision, and then either leaves or takes this step, on 15 sites a nm². It assumes a free way to where the path begins, which may be a ready hole in the layer, so the real chance may be orders of magnitude lower.", "collisions_per_site_and_s_at_10_Pa": [5900.0, 5300.0, 4900.0], "log10_chance_per_collision_if_the_way_in_is_free": {"rev-vdW-DF2": [0.0, 0.0, 0.0], "r²SCAN+rVV10": [0.0, 0.0, 0.0], "optB88-vdW": [0.0, 0.0, 0.0], "RPBE": [-11.1, -10.1, -9.4], "range": [11.1, 10.1, 9.4], "range_without_RPBE": [0.0, 0.0, 0.0]}}}, "in_rev-vdW-DF2": {"apart": {"CoCp2*": "C to 1 Co (×2)", "H*": "H to 1 Co"}, "along_the_path": {"before": {"eV_against_the_top_on_the_structures_mesh": -0.12, "parting_C18–H19_Å": 1.2, "bonded": "C to 1 Co; H to 1 Co"}, "top": {"eV_against_the_top_on_the_structures_mesh": 0.0, "parting_C18–H19_Å": 1.55, "bonded": "C to 1 Co; H to 1 Co"}, "after": {"eV_against_the_top_on_the_structures_mesh": -0.28, "parting_C18–H19_Å": 2.21, "bonded": "C to 1 Co; H to 1 Co and 1 Si"}}, "at_the_top": {"bonds_to_the_slab_Å": {"C18–Co(s)": [1.92], "H19–Co(s)": [1.49]}, "own_bonds_Å": {"Co1–C2": 2.05, "Co1–C4": 2.06, "C2–C4": 1.43, "Co1–C6": 2.04, "C4–C6": 1.43, "Co1–C8": 2.05, "C6–C8": 1.43, "Co1–C10": 2.04, "C2–C10": 1.44, "C8–C10": 1.43, "Co1–C12": 2.01, "Co1–C14": 2.01, "C12–C14": 1.43, "Co1–C16": 2.03, "C14–C16": 1.43, "Co1–C18": 2.19, "C16–C18": 1.45, "Co1–C20": 2.04, "C12–C20": 1.43, "C18–C20": 1.45}, "bader_charge_e": 0.2, "bader_charges_e": {"Co1": 0.7, "C2": -0.1, "C4": -0.1, "C6": -0.1, "C8": -0.11, "C10": -0.1, "C12": -0.1, "C14": -0.1, "C16": -0.11, "C18": -0.16, "C20": -0.11}, "work_function_eV": {"the_layer_alone": 4.33, "with_it": 3.32}, "wavenumbers_cm-1": "691i 38 46 50 77 86 159 164 219 226 311 366 370 415 433 479 485 547 557 573 579 803 811 816 817 824 828 835 849 859 876 896 899 915 992 994 1002 1007 1035 1045 1049 1098 1108 1152 1247 1258 1317 1335 1341 1364 1381 1402 1408 1970 3078 3108 3116 3118 3123 3135 3135 3142 3152", "to_the_nearest_spectators_Å": ["H7–H(l) 2.29", "C20–H(l) 2.51", "H21–H(l) 3.69"], "structure_Å": "Co1 0.00 0.00 3.75; C2 -1.49 0.73 4.95; H3 -1.48 1.71 5.44; C4 -0.98 -0.49 5.49; H5 -0.51 -0.61 6.46; C6 -1.15 -1.51 4.50; H7 -0.84 -2.54 4.60; C8 -1.79 -0.92 3.36; H9 -2.03 -1.43 2.42; C10 -1.99 0.46 3.63; H11 -2.40 1.19 2.94; C12 1.99 0.02 4.07; H13 2.47 -0.30 4.99; C14 1.51 1.33 3.78; H15 1.56 2.20 4.43; C16 0.91 1.29 2.48; H17 0.41 2.12 1.98; C18 1.12 -0.01 1.87; H19 0.03 -0.91 1.24; C20 1.69 -0.81 2.94; H21 1.90 -1.87 2.86; Co(s) 0.76 -0.43 0.03; H(l) -1.08 -3.71 2.64; H(l) 3.98 0.05 2.38; H(l) 5.09 -3.71 2.71"}}, "doubts": ["The barrier to getting through the layer from the gas has no estimate here, and may be what limits this step.", "Some of these results are doubtful; see the notes after them."], "notes_on_the_results": {"doubts": ["CoCp2* has a moment, but r²SCAN+rVV10 would make the whole slab a magnet. So that method ran without spin, and its energy includes rev-vdW-DF2's change with spin, of -0.00 eV.", "CoCp2* on the clean face has a moment, but r²SCAN+rVV10 would make the whole slab a magnet. So that method ran without spin, and its energy includes rev-vdW-DF2's change with spin, of -0.00 eV."]}, "run_times": ["a search for a fragment's layers with the learned potential PET-MAD (228 atoms): 5,561 s on 16 vCPUs (AMD EPYC).", "anneals by molecular dynamics, and relaxations with a learned potential, and not DFT (158 atoms): 165 s on one shared H100.", "relaxations with a learned potential, and not DFT (158 atoms): 2 s on one shared H100.", "rev-vdW-DF2 relaxation of a slab in our DFT code, 4 runs (158 atoms): 248 to 273 s each on 16 vCPUs (AMD EPYC).", "rev-vdW-DF2 single point on a slab in our DFT code, with a search for lower electronic states, 4 runs (158 to 179 atoms): 54 to 3,069 s each on 16 vCPUs (AMD EPYC).", "a search for a fragment's poses with the learned potential PET-MAD (149 atoms): 1,443 s on 16 vCPUs (AMD EPYC).", "a search for a step's saddles with the learned potential PET-MAD, 2 runs (149 to 179 atoms): 1,020 to 2,388 s each on 16 vCPUs (AMD EPYC, Intel Xeon).", "a search for a fragment's poses among spectators with the learned potential PET-MAD (179 atoms): 1,008 s on 16 vCPUs (AMD EPYC).", "rev-vdW-DF2 search for a saddle and its ends in our DFT code, with the learned potential PET-MAD choosing the steps (179 atoms): 2,270 s on 16 vCPUs (Intel Xeon).", "r²SCAN+rVV10 single point on a slab in our DFT code, with a search for lower electronic states, 2 runs (158 to 179 atoms): 270 to 1,009 s each on 16 vCPUs (AMD EPYC, Intel Xeon).", "optB88-vdW single point on a slab in our DFT code, with a search for lower electronic states, 2 runs (158 to 179 atoms): 67 to 112 s each on 16 vCPUs (AMD EPYC, Intel Xeon).", "RPBE single point on a slab in our DFT code, with a search for lower electronic states, 2 runs (158 to 179 atoms): 65 to 104 s each on 16 vCPUs (AMD EPYC, Intel Xeon).", "rev-vdW-DF2 force constants of an adsorbate by finite differences in our DFT code, 4 runs (179 atoms): 1,215 to 2,292 s each on 16 vCPUs (AMD EPYC, Intel Xeon)."]}